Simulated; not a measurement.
{"formula": "Ni3InGe2", "space_group": "P6/mmm", "property": "electric field gradients and quadrupole couplings", "method": {"name": "r²SCAN", "program": "our DFT code", "known_error": "In our tests on 74 crystals, 83 quadrupole couplings of various elements lay typically 10% from the measured ones, and within 25% four times in five, though small ones can be far off."}, "notes": ["The gradients are for atoms at rest. Vzz is the tensor's principal value of largest size. A coupling is the size of eQVzz/h, for the isotope's tabulated quadrupole moment Q (Stone, IAEA, INDC(NDS)-0833, 2021).", "Spin–orbit coupling is left out, which can move the gradients at and beside In. In our tests it moved some heavy elements' by next to nothing, and Bi's in Bi₂Se₃ by over half.", "The gradient at Ni is less sure than the known error says. In our repeats of gradients over 0.3 × 10²¹ V/m² that passed our other checks, our DFT code's and VASP's sizes differed by over a quarter at 17 of 48 sites of Ni and 12 of 44 of Ir, against 4% of all others."], "caution": "Some of these results are doubtful; see the notes after them.", "values": {"sites": {"Ni": {"Vzz_1e21_V_per_m2": 3.11, "asymmetry": 0.15, "isotope": "61Ni", "quadrupole_coupling_size_MHz": 12.2, "highest_NQR_line_MHz": 6.11}, "In": {"Vzz_1e21_V_per_m2": 38.8, "asymmetry": 0.0, "Vzz_axis": "along c", "isotope": "115In", "quadrupole_coupling_size_MHz": 725, "highest_NQR_line_MHz": 121}, "Ge": {"Vzz_1e21_V_per_m2": -14.9, "asymmetry": 0.0, "isotope": "73Ge", "quadrupole_coupling_size_MHz": 70.4, "highest_NQR_line_MHz": 11.7}}}, "structure": {"cell": {"a": 5.17, "c": 3.814}, "sites": [["Ni", "3f", 0.5, 0, 0], ["In", "1a", 0, 0, 0], ["Ge", "2d", "1/3", "2/3", 0.5]], "relaxed_in": "r²SCAN", "starting_structure": "a calculated one, made by putting other elements into a structure from the Materials Project or the Crystallography Open Database and relaxing it with the learned potential PET-OMat"}, "ground_state": {"method": "r²SCAN", "program": "our DFT code", "energy_above_hull_meV_per_atom": 0, "magnetic_order": "none"}, "notes_on_the_results": {"notes": ["By Löwdin's projections, In's p orbital along the axis of Vzz holds 0.36 electrons, and the two across it 0.83 each on average. These counts move charge from anions to cations, so they compare only between sites with like neighbours, and to about 0.03 electron. In our tests such counts followed large changes of a gradient, but not always those of about 10%.", "At Ni and Ge, a coarser mesh of k-points may change the gradient by up to a quarter, or by 0.04 × 10²¹ V/m² where it is small."]}, "run_times": {"this_property": ["Our DFT code, r²SCAN single point with electric field gradients, 2 runs (6 atoms): 19 s (2,448 k-points) and 32 s (5,376 k-points) on 4 vCPUs (AMD EPYC).", "Our DFT code, r²SCAN single point (6 atoms, 1,300 k-points): 16 s on 4 vCPUs (AMD EPYC).", "Together these used 4.5 vCPU-minutes."]}}